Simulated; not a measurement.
{"formula": "MnFePtAl", "space_group": "F-43m", "property": "relaxed structure and formation energy", "method": {"name": "r²SCAN", "program": "dft", "known_error": "On magnetic metals in our tests, it missed measured formation enthalpies by 0.08 eV per atom and volumes by 2% on average. Its competing phases and elements may have used any of our builds. Put on one zero, their energies agreed within 0.13 meV per atom in nine of ten, but about one magnetic run in fifty ended in another state."}, "notes": ["A learned potential took the relaxation's first steps, and DFT finished it. No distortion of lower symmetry was looked for, except any that an order of spins or orbitals brings, so the crystal may be unstable against one.", "The values with spin–orbit coupling rest on a further run, with no atom moved and the spins started along c. All the others leave it out.", "The hull is built from a list of measured and predicted phases of these elements, in the same method. Most of those were relaxed by a learned potential and then loosely by DFT, which in a few left the potential's cell as it was.", "In our tests the cohesive energies of 22 transition metals missed by 0.4 eV per atom on average, and a compound carries its elements' errors in proportion.", "The states at the Fermi level are averaged over about 0.1 eV.", "Our list of phases has no other structure of this formula, so none was compared.", "r²SCAN puts the magnetic metals Cr, Fe and Co too low in energy beside many of their compounds, so one that has been made can seem unstable, most of all where that element is among its competing phases. In our tests, the formation energies of CoSb, Co₂P, Zr₂Co, HfCo₂, FeGe, FeSi and Cr₃Si lay about 0.1 to 0.2 eV per atom above measured ones, but those of Pt's alloys with Cr or Fe (CrPt₃, FePt, FePt₃ and Fe₃Pt) lay about as far below.", "r²SCAN can give a metal moments that are too large, or that the real one lacks, and can choose the wrong order."], "caution": "Some of these results are doubtful; see the notes after them.", "values": {"formation_energy_eV_per_atom": -0.513, "energy_above_hull_meV_per_atom": 109, "cohesive_energy_eV_per_atom": 4.8, "band_gap_eV": 0.0, "states_at_fermi_level_per_eV_per_atom": 0.38, "unenhanced_sommerfeld_coefficient_mJ_per_K2_per_mol_of_atoms": 0.89, "density_g_per_cm3": 10.13, "volume_Å3_per_atom": 13.65, "magnetic_order": "ferrimagnetic", "kind_of_order_is_decided_in_this_method": true, "net_moment_μB_per_formula_unit": 4.02, "formation_energy_with_spin_orbit_eV_per_atom": -0.506, "band_gap_with_spin_orbit_eV": 0.0, "states_at_fermi_level_with_spin_orbit_per_eV_per_atom": 0.39, "dimensions_of_bonding": 3, "is_polar": false, "nearest_neighbours_Å": {"Fe–Al": 2.61, "Mn–Fe": 2.61, "Mn–Pt": 2.61}, "neighbours": {"Mn": "4 Fe at 2.61 Å, 4 Pt at 2.61 Å and 6 Al at 3.01 Å", "Fe": "4 Mn at 2.61 Å, 4 Al at 2.61 Å and 6 Pt at 3.01 Å", "Pt": "4 Mn at 2.61 Å, 4 Al at 2.61 Å and 6 Fe at 3.01 Å", "Al": "4 Fe at 2.61 Å, 4 Pt at 2.61 Å and 6 Mn at 3.01 Å"}, "lowest_mixture_of_other_formulas": [{"formula": "MnPtAl", "space_group": "P6_3/mmc", "share_of_atoms": 0.75, "formation_energy_eV_per_atom": -0.828, "structure_is_from": "the Materials Project"}, {"formula": "Fe", "share_of_atoms": 0.25}], "energy_above_that_mixture_meV_per_atom": 109}, "structure": {"cell": {"a": 6.022}, "sites": [["Mn", "4a", 0, 0, 0], ["Fe", "4c", 0.25, 0.25, 0.25], ["Pt", "4d", 0.75, 0.75, 0.75], ["Al", "4b", 0.5, 0.5, 0.5]], "relaxed_in": "r²SCAN", "before_relaxation": {"source": "a calculated one from the Open Quantum Materials Database", "space_group": "F-43m", "cell": {"a": 5.935}, "sites": [["Mn", "4a", 0, 0, 0], ["Fe", "4c", 0.25, 0.25, 0.25], ["Pt", "4d", 0.75, 0.75, 0.75], ["Al", "4b", 0.5, 0.5, 0.5]]}}, "notes_on_the_results": {"notes": ["The formation energy is relative to antiferromagnetic δ-Mn (lower in r²SCAN than its usual form), ferromagnetic bcc Fe, fcc Pt and fcc Al.", "In its magnetic order, a distortion shifts atoms by up to 0.07 Å, which is averaged out in the structure that is given."]}, "run_times": {"relaxation_and_ground_state": ["The learned potential PET-OMat, first guess at the structure, which DFT may not use (4 atoms): 7 s on 4 vCPUs (Intel Xeon).", "r²SCAN single point, 9 runs (spin-polarised): from 7 s (4 atoms, 6×6×6 k-mesh) to 36 s (16 atoms, 6×6×6 k-mesh, light settings) on 4 vCPUs (Intel Xeon), summing to 3.0 min.", "r²SCAN single point, 2 runs (spin-polarised): 12 s (16 atoms, 500 k-points) and 16 s (8 atoms, 810 k-points) on 16 vCPUs.", "r²SCAN relaxation (4 atoms, 9×9×9 k-mesh, spin-polarised, 5 steps): 77 s on 4 vCPUs (Intel Xeon).", "r²SCAN relaxation, 3 runs (spin-polarised): from 41 s (4 atoms, 16×16×16 k-mesh, 4 steps) to 96 s (16 atoms, 500 k-points, 3 steps) on 16 vCPUs, summing to 3.6 min.", "r²SCAN single point, 9 runs (spin-polarised, light settings): from 10 s (4 atoms, 9×9×9 k-mesh) to 1.9 min (16 atoms, 6×6×6 k-mesh) on 4 vCPUs (Intel Xeon), summing to 5.9 min.", "r²SCAN relaxation, 4 runs (spin-polarised): from 13 s (16 atoms, 256 k-points, 5 steps) to 33 s (8 atoms, 392 k-points, 9 steps) on 16 vCPUs, summing to 93 s.", "r²SCAN single point with band energies (16 atoms, 500 k-points, bands at 72 k-points, spin-polarised): 17 s on 16 vCPUs (AMD EPYC).", "r²SCAN single point with density of states (16 atoms, 5×5×5 k-mesh, 10×10×10 k-mesh for the density of states, spin-polarised): 17 s on 16 vCPUs (AMD EPYC).", "r²SCAN+SOC single point with density of states (16 atoms, 5×5×5 k-mesh, 10×10×10 k-mesh for the density of states): 1.7 min on 16 vCPUs (Intel Xeon).", "Together these used 2.8 vCPU-hours."]}}